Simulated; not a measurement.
{"formula": "Ba4Mn2PtO10", "space_group": "Cmce", "property": "orbital make-up of the electronic states", "method": {"name": "r²SCAN+U (U = 1.7 eV on Mn), with Löwdin's projections of the states", "program": "our DFT code", "known_error": "In our tests on eleven compounds of Cr to Ni, VASP's U, which acts on other orbitals than our DFT code's, gave the d states 1 to 9 points more of the valence edge, in one made the lowest empty state another band's, and moved the d states' centre up by up to 0.4 eV and the anion's p down by up to 0.6 in the five where those were compared, while another choice of orbitals often changes a share by 10 to 60% of itself."}, "notes": ["Our DFT code projects the states on free atoms' orbitals, made orthogonal by Löwdin's method, and our own script averages over energy, so counts and shares are approximate.", "A shell's centre is the mean energy of the middle 80% of its filled states, over all its element's atoms, and its marks are the means around their 10% and 90% points. Its count includes its share of the bonds, so a formally empty shell has one too.", "What a shell has below the lowest energy that is counted, as in the 2s bands of N, O and F, is left out, so its count can be short.", "Energies are from the valence-band top, and states are counted down to −12 eV, or −17 for Ba 5p. A shell may have gaps between its marks, so its centre is a mean and needn't be a level. Weight in a distant band can pull a mark far out, and the centre too.", "The U lowers the filled states of the shell that it acts on and raises the empty ones, so these figures depend on its size.", "The shares of the highest filled and the lowest empty state are means over any states that are degenerate with them. Those within 0.3 eV can differ, since a flatter band nearby can outweigh that state.", "The rest of the states lies in shells that aren't named, such as most elements' outer s, or in no orbital, as between the atoms. Most metals' empty p shells aren't projected on, so their neighbours' counts and shares take in part of that weight.", "The empty d shell of Ba is projected on for the shares, and not for the counts.", "The d shell of Ba is wide enough to take in part of the neighbours' states, so its weight in the filled states can be too high.", "These states are calculated without spin–orbit coupling, which would split Ba 5p and Pt 5d.", "The remaining notes are on the crystal's structure and ground state.", "In our tests on oxides, the gap in r²SCAN with a U missed measured ones by 0.5 eV on average, and was about as often too wide as too narrow.", "With spin–orbit coupling a gap in r²SCAN+U is usually too narrow, so it needn't be nearer the real one than the gap without.", "r²SCAN+U can choose the wrong magnetic order, or give one to a crystal that really has none."], "caution": "The crystal's structure or ground state is in some doubt; see the notes after the results.", "values": {"filled_shells": {"Ba 5p": {"electrons_per_atom": 5.9, "centre_eV": -11.02, "lower_mark_eV": -11.4, "upper_mark_eV": -9.8}, "Mn 3d": {"electrons_per_atom": 4.8, "centre_eV": -3.85, "lower_mark_eV": -5.6, "upper_mark_eV": -1.0}, "Pt 5d": {"electrons_per_atom": 7.6, "centre_eV": -3.74, "lower_mark_eV": -6.0, "upper_mark_eV": -0.2}, "O 2p": {"electrons_per_atom": 5.1, "centre_eV": -2.51, "lower_mark_eV": -5.3, "upper_mark_eV": -0.6}}, "shares_within_0.3_eV_of_the_valence_band_top_percent": {"O 2p": 62, "Pt 5d": 29, "Mn 3d": 4, "Ba 5d": 3, "the rest": 2}, "shares_within_0.3_eV_of_the_conduction_band_bottom_percent": {"Mn 3d": 59, "O 2p": 30, "Ba 5d": 3, "Pt 5d": 1, "the rest": 7}, "shares_of_the_highest_filled_state_percent": {"O 2p": 66, "Pt 5d": 25, "Mn 3d": 3, "Ba 5d": 2, "the rest": 3}, "shares_of_the_lowest_empty_state_percent": {"Mn 3d": 62, "O 2p": 27, "Ba 5d": 4, "Pt 5d": 1, "the rest": 7}}, "structure": {"cell": {"a": 5.689, "b": 13.194, "c": 13.088}, "sites": [["Ba", "8f", 0, 0.0326, 0.3575], ["Ba", "8f", 0, 0.239, 0.1141], ["Mn", "8f", 0, 0.1313, 0.844], ["Pt", "4a", 0, 0, 0], ["O", "8e", 0.25, 0.3782, 0.25], ["O", "8f", 0, 0.0301, 0.1516], ["O", "8f", 0, 0.2322, 0.3468], ["O", "16g", 0.2216, 0.1111, 0.9567]], "relaxed_in": "r²SCAN+U (U = 1.7 eV on Mn)", "starting_structure": "a guess, made by putting other elements into another crystal's structure, and relaxing or resizing it with learned potentials"}, "ground_state": {"method": "r²SCAN+U", "program": "our DFT code", "energy_above_hull_meV_per_atom": 0, "magnetic_order": "antiferromagnetic"}, "notes_on_the_results": {"notes": ["The highest energy at which Ba 5p holds most of the states is −10.67 eV, and the next band begins 4.15 eV above that.", "The remaining notes are on the crystal's structure and ground state.", "The ground state's band edges weren't searched for again with spin–orbit coupling, so its gap with that may be too wide."]}, "run_times": {"this_property": ["Our DFT code, r²SCAN+U single point with density of states, 2 runs (34 atoms, 75 k-points, 605-point k-mesh for the density of states, spin-polarised): 8.6 to 11 min each on 16 vCPUs (AMD EPYC).", "Of these, the runs added for the analysis of the shells (methods run: r²SCAN+U) used 2.3 vCPU-hours.", "Of these, the runs added for the analysis of the band edges (methods run: r²SCAN+U) used 3.0 vCPU-hours.", "A calculation may also rest on runs that weren't added for it."]}}